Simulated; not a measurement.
{"formula": "C5HF4N", "space_group": "Pnma", "property": "Bader charges", "method": {"name": "r²SCAN+rVV10, with Bader's analysis of the density", "program": "our DFT code", "known_error": "In our tests on over 100 crystals, our DFT code's and VASP's mean charges of an element differed by 0.01 e in the median, and by about 0.3 e at most, in perchlorates, where our DFT code's match a calculation with all the electrons."}, "notes": ["Sites are numbered by element in the order of the structure's list, and are given only where an element's atoms differ by 0.05 e or more.", "A Bader charge is not an oxidation state: in a salt it's usually smaller, and in an alloy it also counts how the atoms share the space.", "Our own script averages the atoms' charges, and gives any maximum of the density on a bond between two like atoms of a non-metal or metalloid to those atoms.", "The remaining notes are on the crystal's structure and ground state.", "In a crystal of molecules, the gap in r²SCAN+rVV10 was typically 35 to 45% narrower than by G₀W₀ in our tests."], "values": {"mean_charges_e": {"C": 0.77, "H": 0.16, "N": -1.33, "F": -0.68}, "charges_of_unlike_sites_e": {"C1": 0.09, "C2": 1.27, "C3": 0.62}, "mean_basin_volumes_Å3": {"C": 7.7, "H": 5.4, "N": 15.0, "F": 15.2}}, "structure": {"cell": {"a": 6.477, "b": 7.571, "c": 9.935}, "sites": [["C", "4c", 0.2082, 0.25, 0.0119], ["C", "8d", 0.1048, 0.602, 0.3389], ["C", "8d", 0.2286, 0.5943, 0.4525], ["H", "4c", 0.1115, 0.25, 0.1005], ["N", "4c", 0.4563, 0.25, 0.7842], ["F", "8d", 0.0396, 0.0481, 0.2821], ["F", "8d", 0.215, 0.562, 1.0031]], "relaxed_in": "r²SCAN+rVV10", "starting_structure": "a measured one from the Crystallography Open Database"}, "ground_state": {"method": "r²SCAN+rVV10", "program": "our DFT code", "energy_above_hull_meV_per_atom": 287, "magnetic_order": "none"}, "notes_on_the_results": {"notes": ["The remaining notes are on the crystal's structure and ground state.", "Its volume ends 7% smaller than in the measured structure from which it began. The calculation leaves out thermal and zero-point expansion."]}, "run_times": {"this_property": ["Our DFT code, r²SCAN+rVV10 single point with Bader charges (44 atoms, 80 k-points): 22 s on 16 vCPUs (AMD EPYC)."]}}